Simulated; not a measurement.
{"formula": "TaNbCr4", "space_group": "F-43m", "property": "orbital make-up of the electronic states", "method": {"name": "r²SCAN, with Löwdin's projections of the states", "program": "our DFT code", "known_error": "In our tests on 61 crystals, our DFT code and VASP agreed within 0.05 eV on a centre and 1 point on a share nine times in ten, but another choice of orbitals often changes a share by 10 to 60% of itself, and typically moves a centre by 0.1 eV, or by 0.3 for an early metal's d and 0.7 for a metal's p."}, "notes": ["Our DFT code projects the states on free atoms' orbitals, made orthogonal by Löwdin's method, and our own script averages over energy, so counts and shares are approximate.", "A shell's centre is the mean energy of the middle 80% of its filled states, over all its element's atoms, and its marks are the means around their 10% and 90% points. Its count includes its share of the bonds, so a formally empty shell has one too.", "Energies are from the Fermi level, and states are counted down to −17 eV. A shell may have gaps between its marks, so its centre is a mean and needn't be a level. Weight in a distant band can pull a mark far out, and the centre too.", "Densities of states are of both spins, and are converged to about 5%, except beside narrow peaks and in dips. Those at the Fermi level are averaged over about 0.1 eV, so beside a steep edge they take in its tail.", "The rest of the states lies in shells that aren't named, such as most elements' outer s, or in no orbital, as between the atoms. Most metals' empty p shells aren't projected on, so their neighbours' counts and shares take in part of that weight.", "These states are calculated without spin–orbit coupling, which would split Ta 5d.", "The remaining notes are on the crystal's structure and ground state.", "r²SCAN puts the magnetic metals Cr, Fe and Co too low in energy beside many of their compounds, so one that has been made can seem unstable, most of all where that element is among its competing phases."], "values": {"filled_shells": {"Ta 5d": {"electrons_per_atom": 3.9, "centre_eV": -2.44, "lower_mark_eV": -4.2, "upper_mark_eV": -1.0}, "Nb 4d": {"electrons_per_atom": 4.2, "centre_eV": -2.47, "lower_mark_eV": -4.4, "upper_mark_eV": -1.0}, "Cr 3d": {"electrons_per_atom": 5.2, "centre_eV": -2.18, "lower_mark_eV": -4.0, "upper_mark_eV": -0.8}}, "states_at_the_fermi_level_per_eV_per_atom": 0.89, "mean_states_per_eV_per_atom_in_ranges_from_the_fermi_level": {"−1.5 to 0 eV": 0.87, "−0.3 to 0 eV": 0.66, "0 to 0.3 eV": 1.3, "0 to 1.5 eV": 1.35}, "shares_at_the_fermi_level_percent": {"Cr 3d": 70, "Nb 4d": 12, "Ta 5d": 11, "the rest": 6}, "states_at_the_fermi_level_per_eV_per_atom_of_its_element": {"Ta 5d": 0.6, "Nb 4d": 0.67, "Cr 3d": 0.94}}, "structure": {"cell": {"a": 6.903}, "sites": [["Ta", "4a", 0, 0, 0], ["Nb", "4c", 0.25, 0.25, 0.25], ["Cr", "16e", 0.625, 0.625, 0.625]], "relaxed_in": "r²SCAN", "starting_structure": "a calculated one from the Open Quantum Materials Database"}, "ground_state": {"method": "r²SCAN", "program": "our DFT code", "energy_above_hull_meV_per_atom": 106, "magnetic_order": "none"}, "notes_on_the_results": {"notes": ["Within 1.5 eV of the Fermi level the density of states, per eV and atom and averaged over about 0.1 eV, is highest (1.92) at +0.30 eV. It stays above half of that from +0.03 to +0.72 eV. Within 1.5 eV of the Fermi level it is lowest (0.37) at −0.85 eV."]}, "run_times": {"this_property": ["Our DFT code, r²SCAN single point with density of states (6 atoms, 9×9×9 k-mesh, 17×17×17 k-mesh for the density of states): 32 s on 4 vCPUs (AMD EPYC)."]}}